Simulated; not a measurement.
{"formula": "LiEu2Ge3", "space_group": "Pnnm", "property": "optical response and colour of a metal", "method": {"name": "r²SCAN", "program": "dft", "known_error": "In our tests on 21 metals, its reflectance near 633 nm missed the measured one by 4 percentage points in the median, but by 19 to 28 in copper, TiN and AuAl₂, and in an earlier test by 38 in VN."}, "notes": ["The spectrum is that of independent particles, without local fields or spin–orbit coupling. The free electrons' damping isn't calculated, but taken as 0.1 eV. The transitions between bands are smeared by 0.1 eV, and their lifetimes, which would smooth peaks and dips, are left out.", "A reflectance is a flat surface's at normal incidence, and the colour is that of its mirror reflection in daylight. They and ε are means over polarisations. The film is free-standing and has that mean ε, and the sunlight is AM1.5G. The sphere is far smaller than the wavelength, and a value for a range is a mean over photon energy. The dip is the lowest clear local minimum from 390 to 750 nm, and its place is only rough.", "These are the figures of the magnetic order that is given, and can change much with that order. The plasma energy and colour can be far off if the moments are false. r²SCAN misplaces the f levels of Eu, so the transitions from or to them are unreliable.", "The lowest plasmon is taken as the first energy at which ε₁ rises through zero with an ε₂ under 2, or under 5 if that zero is sharp. The strongest peak of energy loss can lie far higher. Over 8 eV ε₁ often grazes zero, so the plasmon can be many eV wide, and another zero could have counted. Its energy hasn't been tested against measurement.", "The remaining notes are on the crystal's structure and ground state.", "r²SCAN puts Eu's filled 4f levels too high, which narrows the gap of a compound of divalent Eu or closes it, and its volume can be 5% too small.", "r²SCAN can choose the wrong magnetic order in a metal."], "caution": "The crystal's structure or ground state is in some doubt; see the notes after the results.", "values": {"unscreened_plasma_energy_of_free_electrons_eV": 1.49, "least_unscreened_plasma_energy_over_polarisations_eV": 0.39, "polarisation_of_plasmon_and_onset": "along c", "lowest_plasmon_eV": 13.57, "interband_onset_eV": null, "reflectance_percent": {"450 nm": 40, "550 nm": 40, "633 nm": 39, "650 nm": 39}, "permittivity_at_633_nm": {"ε1": 8.8, "ε2": 12}, "dip_in_reflectance": {"wavelength_nm": 660, "reflectance_percent": 39}, "interband_ε2": {"0.5 eV": 26, "0.75 eV": 16, "1 eV": 14, "1.25 eV": 13, "1.5 eV": 12, "2 eV": 12, "3 eV": 12, "5 eV": 8.4}, "colour_CIELAB": {"L*": 69, "a*": 0, "b*": 0, "C*": 1}, "sunlight_absorbed_by_an_opaque_piece_percent": 58, "daylight_through_a_10_nm_film_percent": 33, "width_of_hyperbolic_range_eV": 0.0, "absorption_of_a_small_sphere_in_water_um2_per_um3": {"400 to 700 nm": 12, "700 to 1350 nm": 6.1}, "mean_interband_ε2_from_800_to_2500_nm": 15}, "structure": {"cell": {"a": 10.889, "b": 11.54, "c": 4.478}, "sites": [["Li", "4g", 0.1396, 0.2168, 0], ["Eu", "4g", 0.1779, 0.9302, 0], ["Eu", "4g", 0.4487, 0.1487, 0], ["Ge", "4g", 0.1109, 0.4566, 0], ["Ge", "4g", 0.2454, 0.6407, 0], ["Ge", "4g", 0.4713, 0.6028, 0]], "relaxed_in": "r²SCAN", "starting_structure": "a measured one from the Crystallography Open Database"}, "ground_state": {"method": "r²SCAN", "program": "dft", "energy_above_hull_meV_per_atom": 4, "magnetic_order": "antiferromagnetic", "kind_of_order_is_decided_in_this_method": false}, "notes_on_the_results": {"notes": ["The free electrons' plasma energy is 1.49 eV (1.1 along a, 0.4 along b and 2.3 along c). The plasmon is given for light polarised along c, where the crystal conducts best. That polarisation's ε₁ first rises through zero at 0.44 eV, but with an ε₂ of 35 that is too damped to count as a plasmon. The lowest zero that is sharp, or has little loss, is the plasmon at 13.57 eV.", "For light polarised along c, the ε₂ of the transitions between bands is already over 1 at 0.3 eV, the lowest energy that is looked at, so no onset is given. A clear window, in which it stays under 1 just above the plasmon, is looked for only where the plasmon lies under 5 eV.", "At 633 nm, by axis, ε is 9.6 + 19i along a, 11 + 10i along b and 5.7 + 7.5i along c. Depending on the polarisation, it reflects 48% along a, 38% along b and 31% along c, a contrast of 17 points.", "The absorption of a small sphere of it in water has no strong, clear peak between 0.5 and 5 eV, but rises to 60 μm² per μm³ by 5 eV. The sphere's plasmon needs ε₁ near −3.5 and a small ε₂.", "From 3.44 eV to 5.31 eV, ε₁ is negative for one polarisation and positive for another, and that is the widest of several such stretches. But to count as hyperbolic it has to be larger in size than ε₂ in both, and no such range is 0.05 eV wide. Within that stretch it comes nearest at 4.17 eV, where ε is −3.7 + 9.9i along a, −0.67 + 12i along b and 3.5 + 9.4i along c.", "The remaining notes are on the crystal's structure and ground state.", "The magnetic order is undecided, since the lowest states are too close to rank with confidence."]}, "run_times": {"this_property": ["r²SCAN single point with independent-particle optics (24 atoms, 192 k-points, 96-point k-mesh for the optics, 413 bands, k·p interpolation between the k-points, spin-polarised): 7.3 min on 16 vCPUs (AMD EPYC)."]}}